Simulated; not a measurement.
{"formula": "CdAlBiTe", "space_group": "R3m", "property": "Raman spectrum", "method": {"name": "harmonic modes at Γ, from force constants by displacements in r²SCAN+rVV10, and Born charges and Raman tensors by perturbation theory in r²SCAN, with Placzek's formula for a powder's areas at 532 nm and 300 K, off resonance", "program": "The DFT code, with our own scripts for the modes, their symmetries and their areas", "known_error": "In our tests on 40 insulators, half of 110 measured Raman lines were met within 1.4%, and nine in ten within 7%."}, "notes": ["Strongest means of largest area. Widths aren't calculated, and a narrow line may stand taller.", "Only a few kinds of bond are examined in naming a mode's motion, so it may also stretch others.", "The vibrations are calculated without spin–orbit coupling, which can shift them with such heavy atoms.", "The remaining notes are on the crystal's structure and ground state.", "Without spin–orbit coupling, the gap in r²SCAN+rVV10 of a compound of Pb, Bi or Po can be far wider than the real one, as it is in PbTe and Bi₂Te₃.", "With spin–orbit coupling a gap in r²SCAN+rVV10 is usually too narrow, so it needn't be nearer the real one than the gap without."], "caution": "Some of these results are doubtful; see the notes after them.", "structure": {"cell": {"a": 4.523, "c": 22.387}, "sites": [["Cd", "3a", 0, 0, 0], ["Al", "3a", 0, 0, 0.4989], ["Bi", "3a", 0, 0, 0.1271], ["Te", "3a", 0, 0, 0.6175]], "relaxed_in": "r²SCAN+rVV10", "starting_structure": "a calculated one, made by putting other elements into a structure from the Materials Project or the Crystallography Open Database and relaxing it with the learned potential PET-OMat"}, "values": {"lines_allowed_by_symmetry": 6, "strongest_line_cm-1": null, "strongest_line_percent_of_area": null, "strongest_line_efficiency_1e-9_per_cm_per_sr": null, "total_efficiency_1e-9_per_cm_per_sr": null, "lines": [{"frequency_cm-1": 30, "symmetry": "E", "area_percent_of_strongest": null, "kinetic_energy_and_motion": "Bi 45%, Cd 28%, Te 22%"}, {"frequency_cm-1": 116, "symmetry": "A1", "area_percent_of_strongest": null, "kinetic_energy_and_motion": "Te 65%, Bi 25%"}, {"frequency_cm-1": 138, "symmetry": "E", "area_percent_of_strongest": null, "kinetic_energy_and_motion": "Te 51%, Cd 48%"}, {"frequency_cm-1": 142, "symmetry": "A1", "area_percent_of_strongest": null, "kinetic_energy_and_motion": "Cd 70%, Bi 30%"}, {"frequency_cm-1": 282, "symmetry": "E", "area_percent_of_strongest": null, "kinetic_energy_and_motion": "Al 89%; stretches Al–Bi"}, {"frequency_cm-1": 301, "symmetry": "A1", "area_percent_of_strongest": null, "kinetic_energy_and_motion": "Al 91%; stretches Al–Te"}], "optical_modes_by_where_symmetry_allows_them": {"Raman and infrared": "3A1 + 3E"}, "mean_electronic_permittivity": 11.45}, "ground_state": {"method": "r²SCAN+rVV10", "program": "dft", "energy_above_hull_meV_per_atom": 12, "magnetic_order": "none"}, "notes_on_the_results": {"notes": ["In r²SCAN+rVV10 the least direct gap is only 0.44 eV, under our limit of 0.7 eV, below which a response of third order depends strongly on the gap, and may not be converged. So the lines' areas are unsettled, and nothing that rests on them counts as a value.", "Its lines under 50 cm⁻¹ aren't counted among the strongest, in the shares or in the efficiencies. They lie close to the laser's own line, and their areas go nearly as the inverse square of an unsure frequency. As calculated, and in percent of the strongest line above 50 cm⁻¹, the area is 8 at 30 cm⁻¹.", "By the unsettled areas, the line of largest area above 50 cm⁻¹, at 282 cm⁻¹ and of symmetry E, has an efficiency of 40020 × 10⁻⁹ per cm and steradian, and 81% of the area of all the transverse lines above 50 cm⁻¹. Together, they have 49347 × 10⁻⁹ per cm and steradian.", "With a least direct gap of only 0.44 eV in r²SCAN+rVV10, the Raman strengths are rough, and in our test a gap of 1.2 eV gave ZnO the wrong strongest line. They grow fast as a gap narrows, so any error in the gap shows in them, and a laser of 2.33 eV that is near the real gap, or above it, gives other strengths, by resonance.", "Polar modes are given at their transverse frequencies, with only the Raman area that is scattered within about 15 cm⁻¹ of those. Their longitudinal and oblique waves scatter at other frequencies, up to 312 cm⁻¹, and are left out of the lines, the total and the shares.", "A separate calculation of its harmonic spectrum, by frozen waves, found no imaginary mode at its own wavevectors."]}, "run_times": {"this_property": ["r²SCAN+rVV10 finite-difference Γ-point phonons with their ground state (4 atoms, 256 k-points): 49 s on 4 vCPUs (AMD EPYC 9R45).", "r²SCAN DFPT permittivity and Born charges with their ground state (4 atoms, 256 k-points, further k-points of its own for the field's response): 61 s on 16 vCPUs (AMD EPYC).", "r²SCAN DFPT Raman tensors and χ⁽²⁾ with their ground state (4 atoms, 5×5×5 k-mesh, 12×12×12 k-mesh for the density and further k-points of its own for the field's response): 6.4 min on 16 vCPUs (AMD EPYC).", "Together these used 2.0 vCPU-hours."]}}